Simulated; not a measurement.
{"series": "Loss of py from Hf(py)Z4 as a neutral molecule, in the gas", "what_changes": "the ligand Z, which stays", "about": "These values are gathered from the members' own records, and the series may have further members that aren't given here. A pair of members is compared in the methods that have both. The methods disagree on it if two put it in opposite orders, each by more than any stated margin, and it's otherwise too close to tell if one is within that margin. Signs are counted likewise. A percentage is null where the mean size is within the margin. Agreement between methods doesn't show that they're right.", "quantities": [{"quantity": "the reaction's enthalpy at 298 K, in kJ/mol", "methods_and_checks": ["Single points, in Gaussian bases, on PBE0-D3(BJ) structures, with shared vibrational and spin–orbit terms. CCSD(T) is in a triple-zeta basis, with MP2's correction to quadruple zeta. A member may never have been made. The check that follows covers only the members that are marked as within it. On 25 measured binding enthalpies of neutral ligands (mostly CO on transition metals, and amines and ethers on group 13), ωB97M-V is off by a mean of 13 kJ/mol (12%), and misses the marks that were set beforehand."], "members": [{"member": "HfF4(py) (Z = F)", "ωB97M-V": 108.9, "PBE0-D3(BJ)": 102.7, "r²SCAN-D4": 105.7, "ωB97M(2)": 111.8, "CCSD(T)": 110.1}, {"member": "HfCl4(py) (Z = Cl)", "ωB97M-V": 97.2, "PBE0-D3(BJ)": 93.2, "r²SCAN-D4": 90.7, "ωB97M(2)": 100.8, "CCSD(T)": 98.6}, {"member": "Hf(NMe2)4(py) (Z = NMe2, dimethylamido)", "ωB97M-V": 60.7, "PBE0-D3(BJ)": 55.9, "r²SCAN-D4": 57.8, "ωB97M(2)": 62.2}, {"member": "Hf(OMe)4(py) (Z = OMe, methoxo)", "ωB97M-V": 66.7, "PBE0-D3(BJ)": 61.1, "r²SCAN-D4": 65.6, "ωB97M(2)": 68.7, "CCSD(T)": 66.8}], "agreement": {"margin": 4.0, "all methods": {"on_each_member's_sign": {"agree": 4, "disagree": 0}, "on_each_pair's_order": {"agree": 6, "disagree": 0}}, "PBE0-D3(BJ) against ωB97M-V": {"on_each_member's_sign": {"agree": 4, "disagree": 0}, "on_each_pair's_order": {"agree": 6, "disagree": 0}, "mean_difference": -5.15, "mean_absolute_difference_as_percent_of_the_mean_size": 6.2, "mean_absolute_difference_in_changes_between_members_as_percent_of_their_mean_size": 4.2}, "r²SCAN-D4 against ωB97M-V": {"on_each_member's_sign": {"agree": 4, "disagree": 0}, "on_each_pair's_order": {"agree": 6, "disagree": 0}, "mean_difference": -3.43, "mean_absolute_difference_as_percent_of_the_mean_size": 4.1, "mean_absolute_difference_in_changes_between_members_as_percent_of_their_mean_size": 9.4}, "ωB97M(2) against ωB97M-V": {"on_each_member's_sign": {"agree": 4, "disagree": 0}, "on_each_pair's_order": {"agree": 6, "disagree": 0}, "mean_difference": 2.5, "mean_absolute_difference_as_percent_of_the_mean_size": 3.0, "mean_absolute_difference_in_changes_between_members_as_percent_of_their_mean_size": 4.1}, "CCSD(T) against ωB97M-V": {"on_each_member's_sign": {"agree": 3, "disagree": 0}, "on_each_pair's_order": {"agree": 3, "disagree": 0}, "mean_difference": 0.9, "mean_absolute_difference_as_percent_of_the_mean_size": 1.0, "mean_absolute_difference_in_changes_between_members_as_percent_of_their_mean_size": 3.1}}}, {"quantity": "the length of the bond that breaks, in Å", "methods_and_checks": ["Relaxed in PBE0-D3(BJ), in the DFT code. On 33 measured gas-phase bond lengths, PBE0-D3(BJ) is off by a mean of 0.009 Å (0.5%), and passes the marks that were set beforehand."], "members": [{"member": "HfF4(py) (Z = F)", "PBE0-D3(BJ)": 2.411}, {"member": "HfCl4(py) (Z = Cl)", "PBE0-D3(BJ)": 2.424}, {"member": "Hf(NMe2)4(py) (Z = NMe2, dimethylamido)", "PBE0-D3(BJ)": 2.507}, {"member": "Hf(OMe)4(py) (Z = OMe, methoxo)", "PBE0-D3(BJ)": 2.445}]}]}